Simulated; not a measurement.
{"formula": "CsYHgI6", "space_group": "C2", "property": "electric field gradients and quadrupole couplings", "method": {"name": "r²SCAN+rVV10", "program": "dft", "known_error": "These runs use's own PAW data, which differ from the ground state's."}, "notes": ["The gradients are for atoms at rest. Vzz is the tensor's principal value of largest size. A coupling is the size of eQVzz/h, for the isotope's tabulated quadrupole moment Q (Stone, IAEA, INDC(NDS)-0833, 2021). A site's number counts its element's sites in the structure's order.", "Spin–orbit coupling is left out, which can move the gradients at and beside Hg and I. In our tests it moved some heavy elements' by next to nothing, and Bi's in Bi₂Se₃ by over half.", "We haven't compared a gradient at Hg with measurement, so the known error doesn't cover it.", "The remaining notes are on the crystal's structure and ground state.", "The gap of a halide in r²SCAN+rVV10 is typically 25 to 35% too narrow, by our tests.", "With spin–orbit coupling a gap in r²SCAN+rVV10 is usually too narrow, so it needn't be nearer the real one than the gap without."], "caution": "Some of these results are doubtful; see the notes after them.", "structure": {"cell": {"a": 7.613, "b": 14.372, "c": 7.947, "beta": 97.61}, "sites": [["Cs", "2a", 0, 0, 0], ["Y", "2b", 0, 0.3328, 0.5], ["Hg", "2b", 0, 0.6402, 0.5], ["I", "4c", 0.156, 0.4863, 0.3062], ["I", "4c", 0.2045, 0.1952, 0.2897], ["I", "4c", 0.2189, 0.7897, 0.2173]], "relaxed_in": "r²SCAN+rVV10", "starting_structure": "a calculated one from the Alexandria database"}, "values": {"sites": {"Cs": {"Vzz_1e21_V_per_m2": 1.83, "asymmetry": 0.9, "isotope": "133Cs", "quadrupole_coupling_size_MHz": 0.152, "highest_NQR_line_MHz": 0.03}, "Y": {"Vzz_1e21_V_per_m2": -5.54, "asymmetry": 0.03}, "Hg": {"Vzz_1e21_V_per_m2": -26.8, "asymmetry": 0.29, "Vzz_axis": "at 17° to its shortest bond (to I)", "isotope": "201Hg", "quadrupole_coupling_size_MHz": 251, "highest_NQR_line_MHz": 127}, "I1": {"Vzz_1e21_V_per_m2": -20.7, "asymmetry": 0.58, "isotope": "127I", "quadrupole_coupling_size_MHz": 344, "highest_NQR_line_MHz": 97.6}, "I2": {"Vzz_1e21_V_per_m2": 51.0, "asymmetry": 0.48, "isotope": "127I", "quadrupole_coupling_size_MHz": 848, "highest_NQR_line_MHz": 244}, "I3": {"Vzz_1e21_V_per_m2": 11.7, "asymmetry": 0.21, "isotope": "127I", "quadrupole_coupling_size_MHz": 194, "highest_NQR_line_MHz": 57.8}}}, "ground_state": {"method": "r²SCAN+rVV10", "program": "dft", "energy_above_hull_meV_per_atom": 64, "magnetic_order": "none"}, "notes_on_the_results": {"notes": ["Where the asymmetry is near 1, Vzz's sign and axis say little."]}, "run_times": {"this_property": ["r²SCAN+rVV10 single point with electric field gradients (9 atoms, 96 k-points): 33 s on 4 vCPUs (Intel Xeon)."]}}